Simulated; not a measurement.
{"material": "amorphous SiO₂/largely crystalline HfO₂ with an oxide layer of 75% Y and 25% B", "family": "dipole layers between amorphous silica and largely crystalline hafnia", "design": {"dopant": "Y", "codopant": "B", "share": 25}, "added_cations_1e14_per_cm2": {"B": 1.81, "Y": 5.44}, "method": "Learned potentials made this structure. NEP89 quenched the two films, and PET-MAD relaxed them, and then, with every mass set to 25 u, melted the middle of the stack at 5000 K, held it at 3200 K for 4.5 ps, cooled it to 1400 K in 9 ps and then to 100 K, and relaxed it. r²SCAN at 500 eV (PAW, Γ point, dipole correction) then relaxed it for up to 12 steps, towards 0.12 eV/Å. Atoms tagged 0 stayed where the potentials put them, and those tagged 2 moved as one body. The undoped stacks' and crystalline oxides' values were calculated beforehand in the DFT code, with the same PAW files. A threshold shift is the vacuum step of a blank, which is the same stack with a layer of HfO₂, less this stack's.", "check_against_measurements": "This method missed its check: for six elements, differences between mean shifts were 0.32 V off, where 0.25 was allowed and predicting no change gives 0.44. That supports a large change's direction, and not its size. The other quantities are unchecked. No measured shift was compared for B. Measured with Y alone, in other stacks: −0.14 V for 0.1 nm of its oxide, and −0.22 V for 0.7 nm (Zheng et al., IEEE Transactions on Electron Devices, 2022).", "limits": "There is no silicon channel, gate metal or fixed charge, and the layer was put at the interface by hand. The potentials have no explicit long-range electrostatics. PET-MAD's energies favour large dipoles more than r²SCAN's do, so it probably exaggerates differences between layers. The slab's free faces can set its gap. The melt's height is fixed by an assumed volume for each oxide, which the added thickness mostly repeats.", "note": "This is one small glass. Its step scatters from glass to glass by 0.6 to 1.2 V, depending on the layer, so only the mean of many is a prediction. A state's shares are as the DFT code divides it among the atoms, and another division would give other shares.", "zero_of_the_shifts": "The blank only adds HfO₂ to HfO₂, which should shift nothing, yet its vacuum step lies 0.26 ± 0.05 V from that of the stack with no layer, for an unknown cause. So the zero of these shifts is unsure by about that much, and those from the blank were mostly more negative than the measured ones.", "threshold_shift_of_all_cells_V": {"mean": -0.289, "standard_error": 0.069, "cells": 127, "mean_from_the_stack_with_no_layer": -0.021}, "r2SCAN": {"vacuum_step_hafnia_less_silica_eV": -0.856, "slab_gap_eV": 4.542, "highest_filled_state_shares": {"O": 0.95, "Si": 0.0, "Hf": 0.04, "Y": 0.0, "B": 0.0}, "lowest_empty_state_shares": {"O": 0.41, "Si": 0.0, "Hf": 0.57, "Y": 0.02, "B": 0.0}, "threshold_shift_V": -0.561, "largest_force_left_eV_per_angstrom": 0.103, "dopants": {"B": {"effective_coordination_number": 2.94, "oxygen_bond_angstrom": 1.38, "share_of_its_oxygens_on_Si": 0.17, "share_of_its_oxygens_on_Hf": 0.67}, "Y": {"effective_coordination_number": 5.57, "oxygen_bond_angstrom": 2.298, "share_of_its_oxygens_on_Si": 0.53, "share_of_its_oxygens_on_Hf": 0.6}}, "Si_O_Si_bridges": 41, "oxygens_on_one_Si": 14, "O_O_bonds": 0}, "structure_from_the_learned_potentials": {"cell_angstrom": [10.5, 10.5, 29.0], "elements": "O O O O O O Si O O O O O Si Si O O Si O O Si O O Si Si O O O Si O Si Si O O O O O Si O O O Si O O Si Si Si O Si Si Si Si Si O O Si Si O O O O O Si O O Si O O O O O O O Hf O Hf Hf O Hf Hf Hf O Hf O O O O O O O Hf Hf O Hf Hf O O O O Hf O O O Hf O O O O Hf O O O O O Hf O O O Hf Hf Hf O Hf O O O Hf Hf O O O O O O O O O O Hf Hf O O O Hf O O Y B Y Y Y O Y O O O O Y O B O O O O O", "tags": "11011101000011110100001111110101011001101010001011111001111110011000000121112121222212212121211121221121211211122111211112222122112212222121112211111111111111111111", "positions_angstrom": [[8.003, 4.36, 11.158], [7.783, 10.102, 15.376], [5.738, 10.232, 6.343], [1.877, 5.907, 16.354], [1.945, 5.226, 12.175], [4.027, 0.339, 11.022], [6.43, 6.566, 7.571], [8.748, 5.644, 16.681], [1.25, 0.537, 7.456], [0.655, 1.933, 5.335], [3.642, 8.702, 6.781], [6.142, 5.999, 9.093], [6.382, 2.218, 13.35], [5.146, 6.875, 10.079], [10.046, 1.333, 9.113], [5.514, 8.232, 13.262], [0.728, 7.141, 7.972], [2.219, 1.742, 9.545], [9.621, 7.134, 5.425], [8.644, 1.46, 8.31], [10.139, 5.967, 7.729], [3.02, 0.403, 5.663], [3.087, 6.401, 12.271], [9.5, 2.076, 12.963], [7.254, 6.588, 12.247], [8.067, 2.205, 13.854], [0.379, 9.177, 11.647], [0.534, 4.913, 12.927], [0.461, 9.756, 5.23], [6.679, 8.115, 12.177], [0.999, 1.764, 8.492], [4.442, 6.06, 11.358], [2.16, 6.698, 7.32], [0.875, 7.4, 9.586], [6.448, 2.375, 11.721], [4.944, 6.432, 6.856], [1.363, 0.512, 5.839], [7.695, 2.437, 9.255], [10.004, 8.894, 14.192], [7.773, 0.113, 8.084], [3.213, 0.401, 9.653], [8.379, 9.39, 5.913], [5.549, 0.944, 13.825], [7.14, 9.61, 6.97], [4.124, 10.233, 6.72], [3.674, 7.267, 7.492], [1.793, 1.138, 16.114], [10.28, 2.947, 6.32], [1.466, 8.512, 10.613], [8.354, 9.059, 14.252], [0.53, 9.794, 13.162], [7.746, 2.782, 10.827], [9.864, 5.831, 12.267], [0.056, 8.493, 7.376], [9.87, 8.713, 5.924], [0.946, 2.388, 16.747], [8.991, 1.953, 11.449], [4.318, 1.666, 17.796], [2.043, 9.771, 13.612], [0.677, 5.512, 14.461], [10.322, 0.754, 13.331], [9.252, 5.818, 6.373], [8.962, 2.128, 6.858], [7.85, 9.154, 12.678], [8.316, 5.366, 12.383], [9.746, 4.379, 5.729], [3.961, 7.389, 9.087], [6.796, 8.162, 7.634], [7.65, 5.815, 6.778], [4.055, 0.388, 8.214], [0.745, 3.134, 7.636], [2.178, 9.619, 9.698], [5.286, 6.688, 22.24], [1.878, 4.125, 20.04], [3.288, 7.621, 15.742], [8.93, 5.562, 18.701], [5.285, 2.804, 23.713], [6.718, 8.489, 19.764], [3.535, 4.1, 23.343], [1.51, 10.143, 17.444], [1.786, 2.805, 23.715], [7.037, 9.351, 23.341], [0.036, 0.321, 21.955], [7.035, 2.85, 21.759], [3.53, 7.187, 17.879], [5.288, 8.056, 23.711], [5.285, 10.496, 23.765], [5.344, 2.232, 20.099], [3.534, 2.849, 21.758], [1.937, 5.482, 18.552], [3.536, 9.35, 23.341], [8.475, 9.519, 19.563], [7.033, 4.1, 23.343], [0.156, 2.922, 19.697], [5.136, 9.545, 20.019], [0.053, 6.938, 18.258], [3.536, 0.322, 21.951], [6.7, 7.769, 17.846], [8.784, 6.686, 22.241], [0.039, 8.101, 21.754], [3.579, 9.941, 18.006], [8.764, 1.641, 20.015], [0.036, 9.348, 23.342], [1.852, 1.625, 20.095], [3.537, 5.573, 21.954], [1.616, 8.582, 16.211], [3.952, 4.612, 18.528], [1.785, 6.686, 22.239], [0.102, 4.45, 18.332], [5.936, 10.385, 17.495], [7.662, 2.517, 17.693], [8.786, 8.055, 23.712], [8.785, 10.497, 23.77], [7.198, 3.054, 19.631], [5.727, 4.594, 16.349], [10.261, 3.006, 15.874], [0.036, 2.848, 21.761], [6.217, 8.855, 16.121], [10.23, 8.449, 19.566], [3.438, 2.799, 19.547], [2.145, 3.25, 17.486], [5.287, 1.437, 22.24], [3.537, 8.1, 21.756], [1.785, 5.246, 23.766], [5.285, 5.246, 23.768], [5.4, 5.955, 17.918], [1.786, 1.436, 22.242], [8.787, 2.806, 23.716], [6.904, 4.951, 18.839], [7.805, 7.703, 14.996], [8.782, 5.246, 23.769], [7.034, 5.572, 21.953], [2.0, 6.845, 20.082], [7.039, 8.101, 21.755], [1.785, 8.055, 23.71], [7.038, 0.324, 21.953], [1.786, 10.496, 23.768], [3.487, 8.398, 19.618], [0.035, 4.1, 23.345], [1.567, 9.33, 19.383], [5.235, 6.939, 19.98], [8.716, 7.012, 20.109], [8.788, 1.438, 22.244], [0.033, 5.573, 21.955], [3.488, 6.593, 13.861], [8.208, 3.707, 15.846], [4.644, 0.329, 17.806], [8.559, 0.532, 17.963], [4.151, 3.074, 16.057], [5.888, 5.751, 14.279], [10.486, 3.39, 13.007], [4.118, 10.026, 13.044], [5.657, 3.473, 14.096], [4.355, 9.272, 15.416], [5.248, 6.97, 15.985], [7.963, 4.897, 13.888], [10.177, 7.25, 16.081], [8.924, 4.113, 20.095], [1.76, 5.058, 15.259], [2.594, 4.087, 14.93], [10.08, 9.403, 17.563], [6.004, 8.148, 10.691], [2.55, 7.791, 11.634], [0.161, 1.536, 18.002]]}, "structure_after_r2SCAN": {"cell_angstrom": [10.5, 10.5, 29.0], "elements": "O O O O O O Si O O O O O Si Si O O Si O O Si O O Si Si O O O Si O Si Si O O O O O Si O O O Si O O Si Si Si O Si Si Si Si Si O O Si Si O O O O O Si O O Si O O O O O O O Hf O Hf Hf O Hf Hf Hf O Hf O O O O O O O Hf Hf O Hf Hf O O O O Hf O O O Hf O O O O Hf O O O O O Hf O O O Hf Hf Hf O Hf O O O Hf Hf O O O O O O O O O O Hf Hf O O O Hf O O Y B Y Y Y O Y O O O O Y O B O O O O O", "tags": "11011101000011110100001111110101011001101010001011111001111110011000000121112121222212212121211121221121211211122111211112222122112212222121112211111111111111111111", "positions_angstrom": [[7.889, 4.357, 11.004], [7.925, 10.131, 15.158], [5.738, 10.232, 6.343], [1.996, 5.847, 16.035], [2.004, 5.175, 11.922], [4.073, 0.363, 10.983], [6.43, 6.566, 7.571], [8.902, 5.648, 16.39], [1.25, 0.537, 7.456], [0.655, 1.933, 5.335], [3.642, 8.702, 6.781], [6.142, 5.999, 9.093], [6.314, 2.322, 13.138], [5.179, 6.92, 10.044], [10.045, 1.332, 9.106], [5.716, 8.296, 13.198], [0.728, 7.141, 7.972], [2.215, 1.734, 9.544], [9.621, 7.134, 5.425], [8.644, 1.46, 8.31], [10.139, 5.967, 7.729], [3.02, 0.403, 5.663], [3.106, 6.367, 12.127], [9.456, 2.108, 12.793], [7.386, 6.679, 11.987], [7.992, 2.286, 13.649], [0.379, 9.238, 11.487], [0.578, 4.876, 12.654], [0.461, 9.756, 5.23], [6.804, 8.2, 12.021], [0.999, 1.764, 8.492], [4.526, 6.085, 11.313], [2.16, 6.698, 7.32], [0.878, 7.387, 9.569], [6.389, 2.246, 11.514], [4.944, 6.432, 6.856], [1.363, 0.512, 5.839], [7.646, 2.475, 9.118], [10.152, 8.914, 13.991], [7.773, 0.113, 8.084], [3.23, 0.409, 9.64], [8.379, 9.39, 5.913], [5.429, 1.193, 13.882], [7.14, 9.61, 6.97], [4.124, 10.233, 6.72], [3.674, 7.267, 7.492], [1.931, 1.082, 15.731], [10.28, 2.947, 6.32], [1.495, 8.521, 10.545], [8.515, 9.104, 14.036], [0.576, 9.896, 12.972], [7.679, 2.778, 10.686], [9.929, 5.779, 11.939], [0.056, 8.493, 7.376], [9.87, 8.713, 5.924], [1.072, 2.329, 16.356], [8.931, 1.96, 11.291], [4.46, 1.603, 17.378], [2.098, 9.975, 13.341], [0.732, 5.494, 14.174], [10.229, 0.771, 13.193], [9.252, 5.818, 6.373], [8.962, 2.128, 6.858], [7.979, 9.247, 12.471], [8.37, 5.396, 12.141], [9.746, 4.379, 5.729], [3.961, 7.389, 9.087], [6.796, 8.162, 7.634], [7.65, 5.815, 6.778], [4.055, 0.388, 8.214], [0.745, 3.134, 7.636], [2.239, 9.601, 9.634], [5.464, 6.586, 21.858], [2.042, 4.017, 19.667], [3.395, 7.534, 15.552], [9.12, 5.493, 18.389], [5.463, 2.702, 23.332], [6.875, 8.419, 19.404], [3.713, 3.998, 22.962], [1.656, 10.124, 17.124], [1.964, 2.703, 23.334], [7.215, 9.25, 22.959], [0.214, 0.22, 21.573], [7.214, 2.749, 21.377], [3.669, 7.093, 17.575], [5.466, 7.955, 23.329], [5.463, 10.395, 23.384], [5.52, 2.126, 19.704], [3.712, 2.748, 21.377], [2.095, 5.386, 18.211], [3.714, 9.249, 22.959], [8.61, 9.468, 19.174], [7.211, 3.999, 22.961], [0.308, 2.817, 19.319], [5.287, 9.452, 19.675], [0.237, 6.868, 17.956], [3.714, 0.221, 21.57], [6.846, 7.699, 17.49], [8.962, 6.585, 21.859], [0.217, 7.999, 21.373], [3.713, 9.895, 17.682], [8.943, 1.56, 19.636], [0.214, 9.246, 22.96], [2.026, 1.518, 19.685], [3.715, 5.471, 21.572], [1.757, 8.562, 15.883], [4.116, 4.525, 18.161], [1.963, 6.585, 21.857], [0.258, 4.36, 17.974], [6.071, 10.305, 17.163], [7.822, 2.43, 17.343], [8.964, 7.954, 23.33], [8.963, 10.396, 23.388], [7.379, 2.956, 19.272], [5.904, 4.469, 15.984], [10.35, 2.928, 15.516], [0.215, 2.746, 21.379], [6.332, 8.773, 15.792], [10.365, 8.404, 19.217], [3.61, 2.701, 19.156], [2.282, 3.176, 17.1], [5.465, 1.336, 21.859], [3.715, 7.998, 21.375], [1.963, 5.144, 23.384], [5.463, 5.145, 23.386], [5.574, 5.839, 17.586], [1.964, 1.335, 21.861], [8.965, 2.704, 23.334], [7.094, 4.854, 18.467], [7.994, 7.725, 14.738], [8.96, 5.145, 23.388], [7.212, 5.471, 21.572], [2.196, 6.744, 19.734], [7.217, 8.0, 21.374], [1.963, 7.953, 23.328], [7.216, 0.223, 21.571], [1.965, 10.394, 23.387], [3.629, 8.326, 19.283], [0.213, 3.999, 22.963], [1.712, 9.244, 19.041], [5.422, 6.841, 19.609], [8.866, 6.965, 19.745], [8.966, 1.336, 21.862], [0.211, 5.471, 21.574], [3.537, 6.549, 13.686], [8.294, 3.737, 15.606], [4.784, 0.267, 17.438], [8.671, 0.434, 17.519], [4.259, 2.965, 15.595], [5.946, 5.768, 13.938], [10.5, 3.37, 12.75], [4.18, 10.089, 12.999], [5.549, 3.667, 13.582], [4.43, 9.209, 15.183], [5.376, 6.892, 15.694], [8.038, 4.949, 13.647], [10.316, 7.262, 15.801], [9.094, 4.031, 19.756], [1.83, 5.006, 14.942], [2.615, 4.007, 14.587], [10.235, 9.323, 17.207], [5.998, 8.239, 10.601], [2.547, 7.778, 11.572], [0.309, 1.451, 17.611]]}, "run_times": ["melt and quench of 2 cells with the learned potential PET-MAD, 64 runs (164 atoms): 1,966 to 5,581 s each on 4 vCPUs (AMD EPYC, Intel Xeon).", "r²SCAN relaxation, 127 runs (164 atoms): 121 to 955 s each on 16 vCPUs (AMD EPYC, Intel Xeon).", "HSE06 single point, 4 runs (164 atoms): 541 to 671 s each on 16 vCPUs (AMD EPYC)."]}